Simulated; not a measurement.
{"material": "amorphous Zr₀.₆Y₀.₄O₁.₈ on GaN", "family": "amorphous insulators on GaN and silicon carbide", "design": {"channel": "GaN", "host": "Zr", "guest": "Y", "share": 0.4, "nitrogen": 0}, "what": "one periodic stack of amorphous Zr₀.₆Y₀.₄O₁.₈ and GaN(0001), with two interfaces", "formula": "Ga120Y14Zr21H18N120O72", "method": "Quenched from the melt with the learned potential PET-MAD, and partly relaxed in r²SCAN with the channel's inner planes held. The barriers use this stack's line-up, HSE06 edges for the channel, and dielectric-dependent PBE0 edges for the vibrating glass. The channel is two mirrored halves, whose backs are capped with hydrogen and face each other across a gap.", "check_against_measurements": {"summary": "Barriers for holes were compared with 18 photoemission values from three groups, mostly of simple oxides on GaN. A change of insulator within one group's values was 0.63 eV off, against 1.03 eV for predicting no change, but among the metal oxides alone it was hardly better than predicting no change. Barriers for electrons failed the same check (1.6 eV off, no better than no change), and oxynitrides, the interface's own dipole and the other properties are unchecked.", "properties": {"barrier for holes": {"bar": "missed, with an error in a change of 0.63 eV, where 0.5 was allowed and predicting no change gives 1.03", "least_change_taken_as_resolved": "0.65 eV"}}, "failed": {"barrier for electrons": "an error in a change of 1.63 eV, against a bar of 0.50 and 1.60 for predicting no change"}}, "caveats": ["The hybrid's gaps of these glasses can miss those of real films by about 2 eV either way. Silica's is 9.9 eV against a measured 8.9 (Afanas'ev and Stesmans, 2000), and MgO's barriers on GaN are 2.3 eV for holes and 0.1 for electrons, against a measured 1.2 and 2.8 (Supardan and colleagues, 2019)."], "caution": "Some of these results are doubtful; see the notes after them.", "against_photoemission": "This very pair wasn't compared. In the check's ZrO₂ on GaN, the insulator's conduction edge over the channel's valence edge is 0.32 eV below one group's measured value, and the barrier for holes is 0.75 eV above one group's measured value. This design may miss by another amount.", "quench_ps": 13.8, "barriers_ev": {"electrons": 1.487, "holes": 1.048}, "r2scan_gap_at_one_k_point_ev": 2.272, "largest_force_left_ev_angstrom": 0.065, "structure_from_learned_potential": {"lattice_angstrom": [[9.567, 5.524, 0.0], [-9.567, 5.524, 0.0], [0.0, 0.0, 44.8]], "sites_fractional": [["Ga", 0.0039, 0.5071, 0.6248], ["Ga", 0.1706, 0.8354, 0.6265], ["Ga", 0.9999, 0.9973, 0.6259], ["Ga", 0.1694, 0.3313, 0.6261], ["Ga", 0.3308, 0.6621, 0.6294], ["Ga", 0.3331, 0.165, 0.6267], ["Ga", 0.5026, 0.5038, 0.6248], ["Ga", 0.6696, 0.8349, 0.6274], ["Ga", 0.5017, 0.998, 0.6243], ["Ga", 0.6693, 0.3327, 0.6263], ["Ga", 0.8311, 0.6642, 0.6274], ["Ga", 0.835, 0.166, 0.6247], ["N", 0.1722, 0.6705, 0.6118], ["N", 0.3357, 0.0011, 0.6116], ["N", 0.1669, 0.1642, 0.6117], ["N", 0.3331, 0.4993, 0.612], ["N", 0.4986, 0.8277, 0.6131], ["N", 0.5005, 0.3327, 0.6129], ["N", 0.669, 0.6702, 0.6116], ["N", 0.8354, 1.0, 0.6115], ["N", 0.6678, 0.1667, 0.6113], ["N", 0.8335, 0.5004, 0.6115], ["N", 0.0006, 0.8299, 0.6129], ["N", 0.0034, 0.3361, 0.6128], ["Ga", 0.1684, 0.6677, 0.5685], ["Ga", 0.3332, 0.0001, 0.5682], ["Ga", 0.1667, 0.1663, 0.5683], ["Ga", 0.3331, 0.5005, 0.5685], ["Ga", 0.4995, 0.8314, 0.569], ["Ga", 0.4999, 0.3329, 0.5687], ["Ga", 0.6674, 0.6677, 0.5683], ["Ga", 0.8334, 0.9994, 0.5682], ["Ga", 0.6668, 0.167, 0.5679], ["Ga", 0.8332, 0.5004, 0.5683], ["Ga", 0.9999, 0.8323, 0.5689], ["Ga", 0.0008, 0.3338, 0.5685], ["N", 0.0, 0.5, 0.554], ["N", 0.1667, 0.8333, 0.554], ["N", 0.0, 0.0, 0.554], ["N", 0.1667, 0.3333, 0.554], ["N", 0.3333, 0.6667, 0.554], ["N", 0.3333, 0.1667, 0.554], ["N", 0.5, 0.5, 0.554], ["N", 0.6667, 0.8333, 0.554], ["N", 0.5, 0.0, 0.554], ["N", 0.6667, 0.3333, 0.554], ["N", 0.8333, 0.6667, 0.554], ["N", 0.8333, 0.1667, 0.554], ["Ga", 0.0, 0.5, 0.5103], ["Ga", 0.1667, 0.8333, 0.5103], ["Ga", 0.0, 0.0, 0.5103], ["Ga", 0.1667, 0.3333, 0.5103], ["Ga", 0.3333, 0.6667, 0.5103], ["Ga", 0.3333, 0.1667, 0.5103], ["Ga", 0.5, 0.5, 0.5103], ["Ga", 0.6667, 0.8333, 0.5103], ["Ga", 0.5, 0.0, 0.5103], ["Ga", 0.6667, 0.3333, 0.5103], ["Ga", 0.8333, 0.6667, 0.5103], ["Ga", 0.8333, 0.1667, 0.5103], ["N", 0.1667, 0.6667, 0.4961], ["N", 0.3333, 1.0, 0.4961], ["N", 0.1667, 0.1667, 0.4961], ["N", 0.3333, 0.5, 0.4961], ["N", 0.5, 0.8333, 0.4961], ["N", 0.5, 0.3333, 0.4961], ["N", 0.6667, 0.6667, 0.4961], ["N", 0.8333, 1.0, 0.4961], ["N", 0.6667, 0.1667, 0.4961], ["N", 0.8333, 0.5, 0.4961], ["N", 0.0, 0.8333, 0.4961], ["N", 1.0, 0.3333, 0.4961], ["Ga", 0.1667, 0.6667, 0.4524], ["Ga", 0.3333, 1.0, 0.4524], ["Ga", 0.1667, 0.1667, 0.4524], ["Ga", 0.3333, 0.5, 0.4524], ["Ga", 0.5, 0.8333, 0.4524], ["Ga", 0.5, 0.3333, 0.4524], ["Ga", 0.6667, 0.6667, 0.4524], ["Ga", 0.8333, 1.0, 0.4524], ["Ga", 0.6667, 0.1667, 0.4524], ["Ga", 0.8333, 0.5, 0.4524], ["Ga", 0.0, 0.8333, 0.4524], ["Ga", 1.0, 0.3333, 0.4524], ["N", 0.0, 0.5, 0.4381], ["N", 0.1667, 0.8333, 0.4381], ["N", 0.0, 0.0, 0.4381], ["N", 0.1667, 0.3333, 0.4381], ["N", 0.3333, 0.6667, 0.4381], ["N", 0.3333, 0.1667, 0.4381], ["N", 0.5, 0.5, 0.4381], ["N", 0.6667, 0.8333, 0.4381], ["N", 0.5, 0.0, 0.4381], ["N", 0.6667, 0.3333, 0.4381], ["N", 0.8333, 0.6667, 0.4381], ["N", 0.8333, 0.1667, 0.4381], ["Ga", 0.0, 0.5, 0.3944], ["Ga", 0.1667, 0.8333, 0.3944], ["Ga", 0.0, 0.0, 0.3944], ["Ga", 0.1667, 0.3333, 0.3944], ["Ga", 0.3333, 0.6667, 0.3944], ["Ga", 0.3333, 0.1667, 0.3944], ["Ga", 0.5, 0.5, 0.3944], ["Ga", 0.6667, 0.8333, 0.3944], ["Ga", 0.5, 0.0, 0.3944], ["Ga", 0.6667, 0.3333, 0.3944], ["Ga", 0.8333, 0.6667, 0.3944], ["Ga", 0.8333, 0.1667, 0.3944], ["N", 0.1667, 0.6667, 0.3801], ["N", 0.3333, 1.0, 0.3801], ["N", 0.1667, 0.1667, 0.3801], ["N", 0.3333, 0.5, 0.3801], ["N", 0.5, 0.8333, 0.3801], ["N", 0.5, 0.3333, 0.3801], ["N", 0.6667, 0.6667, 0.3801], ["N", 0.8333, 1.0, 0.3801], ["N", 0.6667, 0.1667, 0.3801], ["N", 0.8333, 0.5, 0.3801], ["N", 0.0, 0.8333, 0.3801], ["N", 1.0, 0.3333, 0.3801], ["H", 0.3333, 1.0, 0.3573], ["H", 0.1667, 0.1667, 0.3573], ["H", 0.3333, 0.5, 0.3573], ["H", 0.5, 0.8333, 0.3573], ["H", 0.6667, 0.6667, 0.3573], ["H", 0.6667, 0.1667, 0.3573], ["H", 0.8333, 0.5, 0.3573], ["H", 0.0, 0.8333, 0.3573], ["H", 1.0, 0.3333, 0.3573], ["Ga", 0.0001, 0.5049, 0.9975], ["Ga", 0.1681, 0.8341, 0.9992], ["Ga", 0.9972, 0.9951, 0.999], ["Ga", 0.1679, 0.3314, 0.9988], ["Ga", 0.3329, 0.6646, 0.0005], ["Ga", 0.3308, 0.1657, 0.9992], ["Ga", 0.5001, 0.4995, 1.0], ["Ga", 0.6662, 0.831, 0.0012], ["Ga", 0.4955, 0.0019, 0.0021], ["Ga", 0.6644, 0.3341, 0.0015], ["Ga", 0.8325, 0.669, 0.0001], ["Ga", 0.8336, 0.1673, 0.008], ["N", 0.1668, 0.6664, 0.0139], ["N", 0.3305, 0.0011, 0.0153], ["N", 0.1627, 0.1633, 0.0134], ["N", 0.3318, 0.4984, 0.0148], ["N", 0.4996, 0.8347, 0.014], ["N", 0.4966, 0.3312, 0.0146], ["N", 0.6653, 0.6659, 0.0151], ["N", 0.8337, 0.9999, 0.0148], ["N", 0.6666, 0.1677, 0.0154], ["N", 0.8327, 0.5007, 0.0139], ["N", 0.0005, 0.832, 0.0145], ["N", 0.0012, 0.3367, 0.0129], ["Ga", 0.1667, 0.6671, 0.0574], ["Ga", 0.3319, 0.0001, 0.0582], ["Ga", 0.1664, 0.1662, 0.0572], ["Ga", 0.3336, 0.5, 0.0579], ["Ga", 0.4996, 0.833, 0.0579], ["Ga", 0.4988, 0.333, 0.0579], ["Ga", 0.6665, 0.6657, 0.0582], ["Ga", 0.834, 0.9983, 0.0589], ["Ga", 0.6653, 0.167, 0.0593], ["Ga", 0.834, 0.5008, 0.0575], ["Ga", 0.0005, 0.833, 0.0577], ["Ga", 0.003, 0.3367, 0.0581], ["N", 0.0, 0.5, 0.0723], ["N", 0.1667, 0.8333, 0.0723], ["N", 0.0, 0.0, 0.0723], ["N", 0.1667, 0.3333, 0.0723], ["N", 0.3333, 0.6667, 0.0723], ["N", 0.3333, 0.1667, 0.0723], ["N", 0.5, 0.5, 0.0723], ["N", 0.6667, 0.8333, 0.0723], ["N", 0.5, 0.0, 0.0723], ["N", 0.6667, 0.3333, 0.0723], ["N", 0.8333, 0.6667, 0.0723], ["N", 0.8333, 0.1667, 0.0723], ["Ga", 0.0, 0.5, 0.1159], ["Ga", 0.1667, 0.8333, 0.1159], ["Ga", 0.0, 0.0, 0.1159], ["Ga", 0.1667, 0.3333, 0.1159], ["Ga", 0.3333, 0.6667, 0.1159], ["Ga", 0.3333, 0.1667, 0.1159], ["Ga", 0.5, 0.5, 0.1159], ["Ga", 0.6667, 0.8333, 0.1159], ["Ga", 0.5, 0.0, 0.1159], ["Ga", 0.6667, 0.3333, 0.1159], ["Ga", 0.8333, 0.6667, 0.1159], ["Ga", 0.8333, 0.1667, 0.1159], ["N", 0.1667, 0.6667, 0.1302], ["N", 0.3333, 1.0, 0.1302], ["N", 0.1667, 0.1667, 0.1302], ["N", 0.3333, 0.5, 0.1302], ["N", 0.5, 0.8333, 0.1302], ["N", 0.5, 0.3333, 0.1302], ["N", 0.6667, 0.6667, 0.1302], ["N", 0.8333, 1.0, 0.1302], ["N", 0.6667, 0.1667, 0.1302], ["N", 0.8333, 0.5, 0.1302], ["N", 0.0, 0.8333, 0.1302], ["N", 1.0, 0.3333, 0.1302], ["Ga", 0.1667, 0.6667, 0.1739], ["Ga", 0.3333, 1.0, 0.1739], ["Ga", 0.1667, 0.1667, 0.1739], ["Ga", 0.3333, 0.5, 0.1739], ["Ga", 0.5, 0.8333, 0.1739], ["Ga", 0.5, 0.3333, 0.1739], ["Ga", 0.6667, 0.6667, 0.1739], ["Ga", 0.8333, 1.0, 0.1739], ["Ga", 0.6667, 0.1667, 0.1739], ["Ga", 0.8333, 0.5, 0.1739], ["Ga", 0.0, 0.8333, 0.1739], ["Ga", 1.0, 0.3333, 0.1739], ["N", 0.0, 0.5, 0.1882], ["N", 0.1667, 0.8333, 0.1882], ["N", 0.0, 0.0, 0.1882], ["N", 0.1667, 0.3333, 0.1882], ["N", 0.3333, 0.6667, 0.1882], ["N", 0.3333, 0.1667, 0.1882], ["N", 0.5, 0.5, 0.1882], ["N", 0.6667, 0.8333, 0.1882], ["N", 0.5, 0.0, 0.1882], ["N", 0.6667, 0.3333, 0.1882], ["N", 0.8333, 0.6667, 0.1882], ["N", 0.8333, 0.1667, 0.1882], ["Ga", 0.0, 0.5, 0.2319], ["Ga", 0.1667, 0.8333, 0.2319], ["Ga", 0.0, 0.0, 0.2319], ["Ga", 0.1667, 0.3333, 0.2319], ["Ga", 0.3333, 0.6667, 0.2319], ["Ga", 0.3333, 0.1667, 0.2319], ["Ga", 0.5, 0.5, 0.2319], ["Ga", 0.6667, 0.8333, 0.2319], ["Ga", 0.5, 0.0, 0.2319], ["Ga", 0.6667, 0.3333, 0.2319], ["Ga", 0.8333, 0.6667, 0.2319], ["Ga", 0.8333, 0.1667, 0.2319], ["N", 0.1667, 0.6667, 0.2462], ["N", 0.3333, 1.0, 0.2462], ["N", 0.1667, 0.1667, 0.2462], ["N", 0.3333, 0.5, 0.2462], ["N", 0.5, 0.8333, 0.2462], ["N", 0.5, 0.3333, 0.2462], ["N", 0.6667, 0.6667, 0.2462], ["N", 0.8333, 1.0, 0.2462], ["N", 0.6667, 0.1667, 0.2462], ["N", 0.8333, 0.5, 0.2462], ["N", 0.0, 0.8333, 0.2462], ["N", 1.0, 0.3333, 0.2462], ["H", 0.3333, 1.0, 0.2689], ["H", 0.1667, 0.1667, 0.2689], ["H", 0.3333, 0.5, 0.2689], ["H", 0.5, 0.8333, 0.2689], ["H", 0.6667, 0.6667, 0.2689], ["H", 0.6667, 0.1667, 0.2689], ["H", 0.8333, 0.5, 0.2689], ["H", 0.0, 0.8333, 0.2689], ["H", 1.0, 0.3333, 0.2689], ["O", 0.314, 0.1366, 0.6682], ["O", 0.3401, 0.6609, 0.9587], ["O", 0.2596, 0.0738, 0.7241], ["Zr", 0.6474, 0.4804, 0.6933], ["O", 0.2209, 0.5894, 0.7863], ["O", 0.9188, 0.0566, 0.8161], ["O", 0.54, 0.0662, 0.7206], ["O", 0.39, 0.7879, 0.9046], ["O", 0.5086, 0.5202, 0.666], ["O", 0.0478, 0.7538, 0.9041], ["Zr", 0.8838, 0.9915, 0.8612], ["Zr", 0.6746, 0.0181, 0.6926], ["O", 0.6301, 0.1766, 0.84], ["O", 0.7488, 0.4028, 0.7241], ["Zr", 0.298, 0.1012, 0.8557], ["O", 0.7089, 0.5619, 0.7877], ["Y", 0.7339, 0.7546, 0.8077], ["Y", 0.8753, 0.355, 0.6921], ["O", 0.1876, 0.3165, 0.6676], ["O", 0.038, 0.7196, 0.7842], ["O", 0.0017, 0.992, 0.6672], ["O", 0.3035, 0.6237, 0.6704], ["Y", 0.6429, 0.362, 0.8114], ["O", 0.3676, 0.8753, 0.7849], ["Zr", 0.3621, 0.0042, 0.6942], ["Zr", 0.4998, 0.1785, 0.9337], ["O", 0.7584, 0.634, 0.8996], ["O", 0.9045, 0.2235, 0.8695], ["O", 0.807, 0.3889, 0.7788], ["Zr", 0.5724, 0.4699, 0.8744], ["O", 0.6544, 0.3265, 0.9602], ["O", 0.1898, 0.1117, 0.7866], ["Zr", 0.3764, 0.5709, 0.8109], ["O", 0.6932, 0.867, 0.9013], ["O", 0.6275, 0.1106, 0.9091], ["Zr", 0.159, 0.4387, 0.7535], ["O", 0.334, 0.0898, 0.8992], ["O", 0.0242, 0.262, 0.7757], ["Zr", 0.2009, 0.7456, 0.8103], ["O", 0.7998, 0.6537, 0.668], ["Y", 0.1793, 0.6838, 0.9281], ["O", 0.4527, 0.2973, 0.8459], ["Zr", 0.117, 0.2151, 0.8111], ["O", 0.682, 0.8441, 0.9604], ["Zr", 0.0671, 0.4378, 0.8678], ["O", 0.5353, 0.5873, 0.8399], ["Y", 0.83, 0.8236, 0.6999], ["O", 0.6781, 0.8975, 0.8433], ["O", 0.813, 0.1793, 0.7249], ["Zr", 0.3348, 0.4924, 0.9371], ["O", 0.6902, 0.8661, 0.6683], ["O", 0.6775, 0.8941, 0.7262], ["Y", 0.5582, 0.9071, 0.9332], ["O", 0.8184, 0.6734, 0.9592], ["O", 0.8735, 0.8554, 0.7708], ["Zr", 0.8098, 0.8188, 0.9301], ["O", 0.9622, 0.9567, 0.9006], ["O", 0.6115, 0.3384, 0.9018], ["O", 0.6857, 0.3454, 0.6676], ["O", 0.277, 0.9327, 0.836], ["Zr", 0.6765, 0.2153, 0.7527], ["Y", 0.8091, 0.5031, 0.9332], ["Y", 0.8578, 0.0469, 0.7603], ["O", 0.8869, 0.8095, 0.8471], ["O", 0.0055, 0.7315, 0.7231], ["O", 0.1858, 0.8456, 0.9585], ["O", 0.7293, 0.6257, 0.7261], ["O", 0.1268, 0.1167, 0.8524], ["O", 0.1823, 0.337, 0.9583], ["Y", 0.0869, 0.9171, 0.7578], ["O", 0.0545, 0.4949, 0.7243], ["Y", 0.1454, 0.9815, 0.9297], ["O", 0.5089, 0.9993, 0.6659], ["Y", 0.4609, 0.8086, 0.7489], ["O", 0.9762, 0.9653, 0.9585], ["O", 0.0642, 0.6102, 0.847], ["Zr", 0.3433, 0.4832, 0.6934], ["O", 0.1977, 0.3112, 0.724], ["O", 0.5029, 0.0308, 0.9615], ["O", 0.6688, 0.0558, 0.7779], ["O", 0.8273, 0.1672, 0.6661], ["Y", 0.5032, 0.731, 0.8733], ["Y", 0.3586, 0.2687, 0.7545], ["O", 0.5191, 0.2313, 0.7733], ["O", 0.534, 0.7345, 0.7885], ["Zr", 0.9255, 0.6671, 0.868], ["Zr", 0.1484, 0.1389, 0.6939], ["O", 0.9946, 0.0188, 0.7246], ["O", 0.1979, 0.8441, 0.6681], ["O", 0.1849, 0.4057, 0.837], ["O", 0.3315, 0.1546, 0.9576], ["O", 0.7442, 0.4973, 0.85], ["O", 0.1818, 0.4989, 0.9033], ["O", 0.4599, 0.3905, 0.7144], ["O", 0.3055, 0.3967, 0.7844], ["O", 0.3023, 0.8254, 0.7193], ["Zr", 0.7336, 0.2496, 0.878], ["Zr", 0.8448, 0.5769, 0.7564], ["O", 0.4906, 0.5006, 0.9595], ["O", 0.8959, 0.4496, 0.8909], ["O", 0.4535, 0.5275, 0.898], ["O", 0.3494, 0.5877, 0.7314], ["Zr", 0.1289, 0.6795, 0.6985], ["Y", 0.5417, 0.9628, 0.8178], ["O", 0.9963, 0.5257, 0.9569], ["O", 0.3668, 0.7259, 0.8359], ["O", 0.0097, 0.5379, 0.6656]]}, "structure_after_r2scan": {"lattice_angstrom": [[9.567, 5.524, 0.0], [-9.567, 5.524, 0.0], [0.0, 0.0, 44.8]], "sites_fractional": [["Ga", 0.003, 0.5068, 0.625], ["Ga", 0.1694, 0.8344, 0.6266], ["Ga", 0.9987, 0.9968, 0.6258], ["Ga", 0.1683, 0.3306, 0.626], ["Ga", 0.3299, 0.6613, 0.6292], ["Ga", 0.3319, 0.1643, 0.6266], ["Ga", 0.5018, 0.504, 0.6249], ["Ga", 0.6685, 0.8349, 0.6272], ["Ga", 0.5006, 0.9976, 0.6241], ["Ga", 0.668, 0.3326, 0.6262], ["Ga", 0.8299, 0.6637, 0.6275], ["Ga", 0.8337, 0.1656, 0.6247], ["N", 0.1713, 0.67, 0.6119], ["N", 0.3344, 0.0003, 0.6116], ["N", 0.166, 0.1637, 0.6116], ["N", 0.3322, 0.4987, 0.6119], ["N", 0.4977, 0.8274, 0.6129], ["N", 0.4995, 0.3327, 0.6128], ["N", 0.6683, 0.67, 0.6115], ["N", 0.8346, 0.0001, 0.6113], ["N", 0.6669, 0.1665, 0.6112], ["N", 0.8329, 0.5003, 0.6116], ["N", 0.9998, 0.8294, 0.6129], ["N", 0.0025, 0.3359, 0.6128], ["Ga", 0.1683, 0.6677, 0.5686], ["Ga", 0.3331, 0.0, 0.5682], ["Ga", 0.1667, 0.1663, 0.5683], ["Ga", 0.3331, 0.5004, 0.5686], ["Ga", 0.4993, 0.8313, 0.569], ["Ga", 0.4998, 0.333, 0.5688], ["Ga", 0.6675, 0.6678, 0.5684], ["Ga", 0.8333, 0.9995, 0.5682], ["Ga", 0.6667, 0.1671, 0.568], ["Ga", 0.8331, 0.5005, 0.5684], ["Ga", 0.9998, 0.8322, 0.5689], ["Ga", 0.0007, 0.3339, 0.5686], ["N", 0.0, 0.5, 0.554], ["N", 0.1667, 0.8333, 0.554], ["N", 0.0, 0.0, 0.554], ["N", 0.1667, 0.3333, 0.554], ["N", 0.3333, 0.6667, 0.554], ["N", 0.3333, 0.1667, 0.554], ["N", 0.5, 0.5, 0.554], ["N", 0.6667, 0.8333, 0.554], ["N", 0.5, 0.0, 0.554], ["N", 0.6667, 0.3333, 0.554], ["N", 0.8333, 0.6667, 0.554], ["N", 0.8333, 0.1667, 0.554], ["Ga", 0.0, 0.5, 0.5103], ["Ga", 0.1667, 0.8333, 0.5103], ["Ga", 0.0, 0.0, 0.5103], ["Ga", 0.1667, 0.3333, 0.5103], ["Ga", 0.3333, 0.6667, 0.5103], ["Ga", 0.3333, 0.1667, 0.5103], ["Ga", 0.5, 0.5, 0.5103], ["Ga", 0.6667, 0.8333, 0.5103], ["Ga", 0.5, 0.0, 0.5103], ["Ga", 0.6667, 0.3333, 0.5103], ["Ga", 0.8333, 0.6667, 0.5103], ["Ga", 0.8333, 0.1667, 0.5103], ["N", 0.1667, 0.6667, 0.4961], ["N", 0.3333, 1.0, 0.4961], ["N", 0.1667, 0.1667, 0.4961], ["N", 0.3333, 0.5, 0.4961], ["N", 0.5, 0.8333, 0.4961], ["N", 0.5, 0.3333, 0.4961], ["N", 0.6667, 0.6667, 0.4961], ["N", 0.8333, 1.0, 0.4961], ["N", 0.6667, 0.1667, 0.4961], ["N", 0.8333, 0.5, 0.4961], ["N", 0.0, 0.8333, 0.4961], ["N", 1.0, 0.3333, 0.4961], ["Ga", 0.1667, 0.6667, 0.4524], ["Ga", 0.3333, 1.0, 0.4524], ["Ga", 0.1667, 0.1667, 0.4524], ["Ga", 0.3333, 0.5, 0.4524], ["Ga", 0.5, 0.8333, 0.4524], ["Ga", 0.5, 0.3333, 0.4524], ["Ga", 0.6667, 0.6667, 0.4524], ["Ga", 0.8333, 1.0, 0.4524], ["Ga", 0.6667, 0.1667, 0.4524], ["Ga", 0.8333, 0.5, 0.4524], ["Ga", 0.0, 0.8333, 0.4524], ["Ga", 1.0, 0.3333, 0.4524], ["N", 0.0, 0.5, 0.4381], ["N", 0.1667, 0.8333, 0.4381], ["N", 0.0, 0.0, 0.4381], ["N", 0.1667, 0.3333, 0.4381], ["N", 0.3333, 0.6667, 0.4381], ["N", 0.3333, 0.1667, 0.4381], ["N", 0.5, 0.5, 0.4381], ["N", 0.6667, 0.8333, 0.4381], ["N", 0.5, 0.0, 0.4381], ["N", 0.6667, 0.3333, 0.4381], ["N", 0.8333, 0.6667, 0.4381], ["N", 0.8333, 0.1667, 0.4381], ["Ga", 0.0, 0.5, 0.3944], ["Ga", 0.1667, 0.8333, 0.3944], ["Ga", 0.0, 0.0, 0.3944], ["Ga", 0.1667, 0.3333, 0.3944], ["Ga", 0.3333, 0.6667, 0.3944], ["Ga", 0.3333, 0.1667, 0.3944], ["Ga", 0.5, 0.5, 0.3944], ["Ga", 0.6667, 0.8333, 0.3944], ["Ga", 0.5, 0.0, 0.3944], ["Ga", 0.6667, 0.3333, 0.3944], ["Ga", 0.8333, 0.6667, 0.3944], ["Ga", 0.8333, 0.1667, 0.3944], ["N", 0.1667, 0.6667, 0.3801], ["N", 0.3333, 1.0, 0.3801], ["N", 0.1667, 0.1667, 0.3801], ["N", 0.3333, 0.5, 0.3801], ["N", 0.5, 0.8333, 0.3801], ["N", 0.5, 0.3333, 0.3801], ["N", 0.6667, 0.6667, 0.3801], ["N", 0.8333, 1.0, 0.3801], ["N", 0.6667, 0.1667, 0.3801], ["N", 0.8333, 0.5, 0.3801], ["N", 0.0, 0.8333, 0.3801], ["N", 1.0, 0.3333, 0.3801], ["H", 0.3333, 1.0, 0.3573], ["H", 0.1667, 0.1667, 0.3573], ["H", 0.3333, 0.5, 0.3573], ["H", 0.5, 0.8333, 0.3573], ["H", 0.6667, 0.6667, 0.3573], ["H", 0.6667, 0.1667, 0.3573], ["H", 0.8333, 0.5, 0.3573], ["H", 0.0, 0.8333, 0.3573], ["H", 1.0, 0.3333, 0.3573], ["Ga", 0.0007, 0.506, 0.9974], ["Ga", 0.1685, 0.8348, 0.999], ["Ga", 0.9981, 0.9958, 0.9987], ["Ga", 0.1682, 0.3317, 0.9984], ["Ga", 0.3322, 0.6643, 0.0003], ["Ga", 0.3317, 0.1663, 0.9989], ["Ga", 0.5, 0.5002, 0.9997], ["Ga", 0.6661, 0.8321, 0.0002], ["Ga", 0.496, 0.0018, 0.0012], ["Ga", 0.6647, 0.3344, 0.0016], ["Ga", 0.833, 0.6701, 0.0], ["Ga", 0.8342, 0.1681, 0.0077], ["N", 0.1672, 0.6675, 0.014], ["N", 0.3318, 0.0017, 0.015], ["N", 0.1637, 0.1638, 0.0134], ["N", 0.3319, 0.4985, 0.0148], ["N", 0.4997, 0.8348, 0.0136], ["N", 0.4971, 0.3322, 0.0145], ["N", 0.6657, 0.6675, 0.0148], ["N", 0.8339, 0.0002, 0.0146], ["N", 0.6666, 0.1674, 0.0152], ["N", 0.833, 0.5016, 0.0139], ["N", 0.0011, 0.8328, 0.0144], ["N", 0.0018, 0.3375, 0.0129], ["Ga", 0.1668, 0.6673, 0.0573], ["Ga", 0.3321, 0.0002, 0.0579], ["Ga", 0.1665, 0.1662, 0.0571], ["Ga", 0.3335, 0.4999, 0.0577], ["Ga", 0.4996, 0.8331, 0.0576], ["Ga", 0.4986, 0.3331, 0.0578], ["Ga", 0.6664, 0.666, 0.0579], ["Ga", 0.8338, 0.9981, 0.0586], ["Ga", 0.665, 0.1668, 0.0591], ["Ga", 0.834, 0.501, 0.0575], ["Ga", 0.0006, 0.833, 0.0576], ["Ga", 0.0032, 0.3368, 0.0579], ["N", 0.0, 0.5, 0.0723], ["N", 0.1667, 0.8333, 0.0723], ["N", 0.0, 0.0, 0.0723], ["N", 0.1667, 0.3333, 0.0723], ["N", 0.3333, 0.6667, 0.0723], ["N", 0.3333, 0.1667, 0.0723], ["N", 0.5, 0.5, 0.0723], ["N", 0.6667, 0.8333, 0.0723], ["N", 0.5, 0.0, 0.0723], ["N", 0.6667, 0.3333, 0.0723], ["N", 0.8333, 0.6667, 0.0723], ["N", 0.8333, 0.1667, 0.0723], ["Ga", 0.0, 0.5, 0.1159], ["Ga", 0.1667, 0.8333, 0.1159], ["Ga", 0.0, 0.0, 0.1159], ["Ga", 0.1667, 0.3333, 0.1159], ["Ga", 0.3333, 0.6667, 0.1159], ["Ga", 0.3333, 0.1667, 0.1159], ["Ga", 0.5, 0.5, 0.1159], ["Ga", 0.6667, 0.8333, 0.1159], ["Ga", 0.5, 0.0, 0.1159], ["Ga", 0.6667, 0.3333, 0.1159], ["Ga", 0.8333, 0.6667, 0.1159], ["Ga", 0.8333, 0.1667, 0.1159], ["N", 0.1667, 0.6667, 0.1302], ["N", 0.3333, 1.0, 0.1302], ["N", 0.1667, 0.1667, 0.1302], ["N", 0.3333, 0.5, 0.1302], ["N", 0.5, 0.8333, 0.1302], ["N", 0.5, 0.3333, 0.1302], ["N", 0.6667, 0.6667, 0.1302], ["N", 0.8333, 1.0, 0.1302], ["N", 0.6667, 0.1667, 0.1302], ["N", 0.8333, 0.5, 0.1302], ["N", 0.0, 0.8333, 0.1302], ["N", 1.0, 0.3333, 0.1302], ["Ga", 0.1667, 0.6667, 0.1739], ["Ga", 0.3333, 1.0, 0.1739], ["Ga", 0.1667, 0.1667, 0.1739], ["Ga", 0.3333, 0.5, 0.1739], ["Ga", 0.5, 0.8333, 0.1739], ["Ga", 0.5, 0.3333, 0.1739], ["Ga", 0.6667, 0.6667, 0.1739], ["Ga", 0.8333, 1.0, 0.1739], ["Ga", 0.6667, 0.1667, 0.1739], ["Ga", 0.8333, 0.5, 0.1739], ["Ga", 0.0, 0.8333, 0.1739], ["Ga", 1.0, 0.3333, 0.1739], ["N", 0.0, 0.5, 0.1882], ["N", 0.1667, 0.8333, 0.1882], ["N", 0.0, 0.0, 0.1882], ["N", 0.1667, 0.3333, 0.1882], ["N", 0.3333, 0.6667, 0.1882], ["N", 0.3333, 0.1667, 0.1882], ["N", 0.5, 0.5, 0.1882], ["N", 0.6667, 0.8333, 0.1882], ["N", 0.5, 0.0, 0.1882], ["N", 0.6667, 0.3333, 0.1882], ["N", 0.8333, 0.6667, 0.1882], ["N", 0.8333, 0.1667, 0.1882], ["Ga", 0.0, 0.5, 0.2319], ["Ga", 0.1667, 0.8333, 0.2319], ["Ga", 0.0, 0.0, 0.2319], ["Ga", 0.1667, 0.3333, 0.2319], ["Ga", 0.3333, 0.6667, 0.2319], ["Ga", 0.3333, 0.1667, 0.2319], ["Ga", 0.5, 0.5, 0.2319], ["Ga", 0.6667, 0.8333, 0.2319], ["Ga", 0.5, 0.0, 0.2319], ["Ga", 0.6667, 0.3333, 0.2319], ["Ga", 0.8333, 0.6667, 0.2319], ["Ga", 0.8333, 0.1667, 0.2319], ["N", 0.1667, 0.6667, 0.2462], ["N", 0.3333, 1.0, 0.2462], ["N", 0.1667, 0.1667, 0.2462], ["N", 0.3333, 0.5, 0.2462], ["N", 0.5, 0.8333, 0.2462], ["N", 0.5, 0.3333, 0.2462], ["N", 0.6667, 0.6667, 0.2462], ["N", 0.8333, 1.0, 0.2462], ["N", 0.6667, 0.1667, 0.2462], ["N", 0.8333, 0.5, 0.2462], ["N", 0.0, 0.8333, 0.2462], ["N", 1.0, 0.3333, 0.2462], ["H", 0.3333, 1.0, 0.2689], ["H", 0.1667, 0.1667, 0.2689], ["H", 0.3333, 0.5, 0.2689], ["H", 0.5, 0.8333, 0.2689], ["H", 0.6667, 0.6667, 0.2689], ["H", 0.6667, 0.1667, 0.2689], ["H", 0.8333, 0.5, 0.2689], ["H", 0.0, 0.8333, 0.2689], ["H", 1.0, 0.3333, 0.2689], ["O", 0.3116, 0.1348, 0.6679], ["O", 0.3328, 0.6547, 0.9589], ["O", 0.2557, 0.0703, 0.7237], ["Zr", 0.6451, 0.4789, 0.6934], ["O", 0.2157, 0.5825, 0.7868], ["O", 0.9172, 0.0518, 0.8169], ["O", 0.5397, 0.0702, 0.7198], ["O", 0.3965, 0.793, 0.9047], ["O", 0.5065, 0.519, 0.666], ["O", 0.057, 0.7631, 0.9027], ["Zr", 0.8782, 0.9763, 0.8606], ["Zr", 0.6721, 0.0176, 0.6923], ["O", 0.6256, 0.1764, 0.8394], ["O", 0.746, 0.4012, 0.7241], ["Zr", 0.304, 0.099, 0.8555], ["O", 0.7129, 0.5623, 0.7881], ["Y", 0.7285, 0.7522, 0.8066], ["Y", 0.8721, 0.3538, 0.6923], ["O", 0.1851, 0.3146, 0.6672], ["O", 0.0383, 0.7189, 0.7839], ["O", 0.9989, 0.9911, 0.6669], ["O", 0.3019, 0.6216, 0.67], ["Y", 0.6405, 0.3614, 0.8108], ["O", 0.3666, 0.8701, 0.7841], ["Zr", 0.3605, 0.003, 0.694], ["Zr", 0.5019, 0.1811, 0.9334], ["O", 0.7609, 0.6342, 0.8994], ["O", 0.9039, 0.2425, 0.8679], ["O", 0.8047, 0.3854, 0.7787], ["Zr", 0.572, 0.4707, 0.8744], ["O", 0.6563, 0.3265, 0.9607], ["O", 0.1858, 0.1078, 0.786], ["Zr", 0.3724, 0.5641, 0.8109], ["O", 0.6981, 0.8664, 0.8995], ["O", 0.6347, 0.1239, 0.9077], ["Zr", 0.155, 0.4337, 0.7535], ["O", 0.3377, 0.0905, 0.8993], ["O", 0.0225, 0.2574, 0.776], ["Zr", 0.201, 0.7428, 0.8095], ["O", 0.7972, 0.6525, 0.668], ["Y", 0.1812, 0.6853, 0.9278], ["O", 0.4524, 0.2982, 0.8465], ["Zr", 0.1159, 0.2103, 0.8115], ["O", 0.6836, 0.8497, 0.9594], ["Zr", 0.0712, 0.4428, 0.8673], ["O", 0.537, 0.5845, 0.8397], ["Y", 0.8262, 0.8224, 0.6999], ["O", 0.6728, 0.8915, 0.8422], ["O", 0.8107, 0.1776, 0.7248], ["Zr", 0.3326, 0.4916, 0.9369], ["O", 0.6879, 0.8663, 0.6679], ["O", 0.6759, 0.8929, 0.7258], ["Y", 0.5723, 0.9226, 0.9304], ["O", 0.8202, 0.6755, 0.9592], ["O", 0.8711, 0.8548, 0.7703], ["Zr", 0.8122, 0.82, 0.9298], ["O", 0.9639, 0.9574, 0.9007], ["O", 0.6108, 0.3447, 0.903], ["O", 0.6835, 0.3452, 0.6673], ["O", 0.2913, 0.9352, 0.8351], ["Zr", 0.6739, 0.2125, 0.7528], ["Y", 0.8085, 0.5029, 0.9338], ["Y", 0.8556, 0.0457, 0.76], ["O", 0.8785, 0.7994, 0.8469], ["O", 0.0057, 0.7278, 0.7231], ["O", 0.1852, 0.8452, 0.9585], ["O", 0.7288, 0.6242, 0.7262], ["O", 0.1307, 0.1092, 0.8517], ["O", 0.1805, 0.3346, 0.9579], ["Y", 0.0837, 0.9144, 0.7574], ["O", 0.0507, 0.4913, 0.7246], ["Y", 0.1477, 0.9825, 0.9293], ["O", 0.5066, 0.9978, 0.6654], ["Y", 0.4611, 0.8046, 0.7488], ["O", 0.9786, 0.9665, 0.9584], ["O", 0.0647, 0.6112, 0.8462], ["Zr", 0.3399, 0.48, 0.6933], ["O", 0.1937, 0.308, 0.7238], ["O", 0.506, 0.0309, 0.9607], ["O", 0.664, 0.051, 0.7775], ["O", 0.824, 0.1672, 0.6659], ["Y", 0.5004, 0.7275, 0.8729], ["Y", 0.3548, 0.2638, 0.7542], ["O", 0.5168, 0.2299, 0.773], ["O", 0.5279, 0.7226, 0.7874], ["Zr", 0.9267, 0.6612, 0.8687], ["Zr", 0.1452, 0.1363, 0.6937], ["O", 0.9918, 0.0169, 0.7244], ["O", 0.1959, 0.8413, 0.668], ["O", 0.186, 0.4018, 0.8372], ["O", 0.3333, 0.1556, 0.9575], ["O", 0.7449, 0.477, 0.8519], ["O", 0.1878, 0.5041, 0.903], ["O", 0.4564, 0.3879, 0.7141], ["O", 0.3026, 0.3915, 0.7843], ["O", 0.3052, 0.8241, 0.7185], ["Zr", 0.7353, 0.2678, 0.8762], ["Zr", 0.8457, 0.5748, 0.756], ["O", 0.49, 0.5019, 0.9594], ["O", 0.9061, 0.4662, 0.8922], ["O", 0.4536, 0.5266, 0.898], ["O", 0.3441, 0.5838, 0.7311], ["Zr", 0.13, 0.6767, 0.6986], ["Y", 0.5365, 0.9633, 0.8181], ["O", 0.9973, 0.5278, 0.9571], ["O", 0.3642, 0.7202, 0.8358], ["O", 0.0086, 0.5355, 0.6657]]}, "definitions": "The barrier for holes is the channel's valence edge less the insulator's, and that for electrons is the insulator's conduction edge less the channel's. By our own rule, the glass's valence edge passes over one filled level for every 20 anions, which in oxides usually puts it 0.2 to 0.7 eV under the highest, and with nitrogen can put it further. Its conduction edge passes over up to as many empty levels that are spread over fewer than ten atoms.", "notes_on_the_results": {"known_limit": "Against 12 measured cases on GaN and SiC, ten of this method's conduction edges were within about 0.8 eV, as often high as low. MgO's was about 3 eV too low, and that of an oxide of Al and Ti 1.5 eV too high. So a change in the barrier for electrons between insulators was no better than predicting none. "}, "run_times": ["r²SCAN and HSE06 on the channel's crystal (4 atoms): 11 s on 16 vCPUs (Intel Xeon).", "melt, quench and vibrations of the glass with PET-MAD, 6 runs (98 atoms): 1,517 to 1,562 s each on 4 vCPUs (AMD EPYC).", "r²SCAN relaxation of the glass in the DFT code, 6 runs (98 atoms): 111 to 409 s each on 16 vCPUs (AMD EPYC).", "levels of the glass in the DFT code, once with HSE06 and twice with dielectric-dependent PBE0, 6 runs (98 atoms): 197 to 481 s each on 16 vCPUs (AMD EPYC, Intel Xeon).", "melt and quench of the insulator on the channel with PET-MAD, 10 runs (275 atoms): 709 to 1,829 s each on 16 vCPUs (AMD EPYC, Intel Xeon).", "r²SCAN relaxation of the stack in the DFT code, 10 runs (365 atoms): 313 to 678 s each on 16 vCPUs (AMD EPYC, Intel Xeon)."]}